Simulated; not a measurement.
{"formula": "Th5GeSb4", "space_group": "I4/m", "property": "relaxed structure and formation energy", "method": {"name": "r²SCAN+rVV10", "program": "our DFT code"}, "notes": ["A learned potential took the relaxation's first steps, and DFT finished it. No distortion of lower symmetry was looked for, except any that an order of spins or orbitals brings, so the crystal may be unstable against one.", "The values with spin–orbit coupling rest on a further run, with no atom moved. All the others leave it out. In our tests on ThN and ThTe, the coupling raised the formation energy by 0.01 eV per atom in our DFT code, but by 0.06 and 0.03 in VASP.", "The hull is built from a list of measured and predicted phases of these elements, in the same method. Most of those were relaxed by a learned potential and then loosely by DFT, which in a few left the potential's cell as it was.", "In our tests the cohesive energies of Th to Cm missed by up to 1 eV per atom.", "The states at the Fermi level are averaged over about 0.1 eV.", "A label such as Th1 counts that element's sites, in the structure's order.", "The formation energy is relative to fcc Th, diamond Ge and rhombohedral Sb.", "Our list of phases has no other structure of this formula, so none was compared.", "Thorium has no stable isotope, so this crystal is radioactive."], "values": {"formation_energy_eV_per_atom": -1.063, "energy_above_hull_meV_per_atom": 9, "cohesive_energy_eV_per_atom": 5.76, "band_gap_eV": 0.0, "states_at_fermi_level_per_eV_per_atom": 0.65, "unenhanced_sommerfeld_coefficient_mJ_per_K2_per_mol_of_atoms": 1.54, "density_g_per_cm3": 9.14, "volume_Å3_per_atom": 31.24, "magnetic_order": "none", "formation_energy_with_spin_orbit_eV_per_atom": -1.068, "band_gap_with_spin_orbit_eV": 0.0, "states_at_fermi_level_with_spin_orbit_per_eV_per_atom": 0.66, "dimensions_of_bonding": 3, "is_polar": false, "nearest_neighbours_Å": {"Th–Ge": 3.0, "Th–Sb": 3.16}, "neighbours": {"Th1": "2 Ge at 3.15 Å and 4 Sb at 3.16 Å", "Th2": "1 Ge at 3.00 Å and 5 Sb at 3.16 to 3.23 Å", "Ge": "6 Th (4 at 3.00 and 2 at 3.15 Å) [octahedron]", "Sb": "6 Th at 3.16 to 3.23 Å [octahedron, angles 84 to 95°]"}, "lowest_mixture_of_other_formulas": [{"formula": "Th6GeSb5", "space_group": "C2/m", "share_of_atoms": 0.8, "formation_energy_eV_per_atom": -1.075, "structure_is_from": "Alexandria"}, {"formula": "Th3GeSb2", "space_group": "Fddd", "share_of_atoms": 0.2, "formation_energy_eV_per_atom": -1.061, "structure_is_from": "Alexandria"}], "energy_above_that_mixture_meV_per_atom": 9}, "structure": {"cell": {"a": 9.957, "c": 6.302}, "sites": [["Th", "2a", 0, 0, 0], ["Th", "8h", 0.2152, 0.4024, 0], ["Ge", "2b", 0, 0, 0.5], ["Sb", "8h", 0.0941, 0.6965, 0]], "relaxed_in": "r²SCAN+rVV10", "before_relaxation": {"source": "a calculated one from the Alexandria database", "space_group": "I4/m", "cell": {"a": 9.992, "c": 6.321}, "sites": [["Th", "2a", 0, 0, 0], ["Th", "8h", 0.2152, 0.4019, 0], ["Ge", "2b", 0, 0, 0.5], ["Sb", "8h", 0.0938, 0.6962, 0]]}}, "notes_on_the_results": {"notes": ["The relaxed crystal is itself among the listed phases, one from Alexandria.", "No lower state came from starting with parallel or opposed spins."], "on_the_method": {"known_error": "On compounds with a large volume per atom in our tests, it missed measured formation enthalpies by 0.06 eV per atom and volumes by 1.7% on average. Its competing phases and elements may have used any of our builds. Put on one zero, their energies agreed within 0.13 meV per atom in nine of ten, but about one magnetic run in fifty ended in another state."}}, "run_times": {"relaxation_and_ground_state": ["The learned potential PET-MAD, first guess at the structure, which DFT may not use (10 atoms): 10 s on 4 vCPUs (AMD EPYC).", "Our DFT code, r²SCAN+rVV10 single point, 12 runs: from 16 s to 50 s (both of those: 10 atoms, 108 k-points, spin-polarised, light settings) on 4 vCPUs, summing to 5.9 min.", "Our DFT code, r²SCAN+rVV10 relaxation (10 atoms, 160 k-points, 4 steps): 16 s on 4 vCPUs (AMD EPYC 9R45).", "Our DFT code, r²SCAN+rVV10 single point with band energies (10 atoms, 160 k-points, bands at 112 k-points): 76 s on 4 vCPUs (Intel Xeon Platinum 8488C).", "Our DFT code, r²SCAN+rVV10 single point with density of states (10 atoms, 81 k-points, 648-point k-mesh for the density of states): 38 s on 4 vCPUs (Intel Xeon 6975P-C).", "Our DFT code, r²SCAN+rVV10+SOC single point with density of states (10 atoms, 81 k-points, 648-point k-mesh for the density of states): 5 s on one H100 GPU.", "Together these used 33 vCPU-minutes and 5 s of an H100."]}}